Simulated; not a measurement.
{"formula": "Sr3(BO3)As", "space_group": "P6_3/mmc", "property": "large polarons", "method": {"name": "r²SCAN, by Fröhlich's model and Feynman's solution of it, from the band masses, the Born charges and the vibrations at Γ", "program": "dft", "known_error": "In our tests on six simple semiconductors and halides, the electrons' coupling lay within 20% of the value that follows from measurements in five (listed by Devreese, arXiv:cond-mat/0004497) and was half of it in CuCl (whose measured phonon we took from memory), and holes, edges of d or f bands and compounds of Pb, Bi or Po weren't tested."}, "notes": ["Spin–orbit coupling is left out. Where an edge is made of the levels of As, other than s levels, it can change that carrier's mass severalfold, and the other values change with the mass.", "Masses are in electron masses, at the polar phonons' energy from each band edge, and α is the Fröhlich coupling. The model leaves out short-range forces, which can trap a carrier whatever its α.", "The remaining notes are on the crystal's structure and ground state.", "The gap in r²SCAN is typically 20 to 30% too narrow, by our tests."], "structure": {"cell": {"a": 5.282, "c": 12.999}, "sites": [["Sr", "2b", 0, 0, 0.25], ["Sr", "4f", "1/3", "2/3", 0.6037], ["B", "2c", "1/3", "2/3", 0.25], ["As", "2a", 0, 0, 0], ["O", "6h", 0.4841, 0.9682, 0.25]], "relaxed_in": "r²SCAN", "starting_structure": "a calculated one, made by putting other elements into a structure from the Materials Project or the Crystallography Open Database and relaxing it with the learned potential PET-OMat"}, "values": {"electron_frohlich_coupling": 1.41, "electron_polaron_binding_meV": 53, "electron_polaron_mass_m_e": 0.37, "hole_frohlich_coupling": 4.06, "hole_polaron_binding_meV": 160, "hole_polaron_mass_m_e": null, "mean_longitudinal_polar_phonon_meV": 37}, "ground_state": {"method": "r²SCAN", "program": "dft", "energy_above_hull_meV_per_atom": 0, "magnetic_order": "none"}, "notes_on_the_results": {"notes": ["ε∞ is 4.55 and ε₀ is 11.5, and 1/ε∞ − 1/ε₀, as a mean over directions, is 0.133. The longitudinal polar modes that screen most lie between 19 and 91 meV. One mean stands for them only roughly.", "Electrons, at Γ: the conductivity mass is 0.28, and α uses ⟨√m⟩² = 0.28. Summed over the polar modes, α is 1.41, and with a mean phonon of 37 meV the length √(ħ/2mω) is 19.1 Å. The polaron is bound by 52.9 meV, and its mass is 0.37.", "Holes, at K: the conductivity mass is 1.1, and α uses ⟨√m⟩² = 2.4. Summed over the polar modes, α is 4.06, and with a mean phonon of 37 meV the length √(ħ/2mω) is 6.6 Å. The polaron is bound by 160 meV, and its mass is 6.5. With the band's anisotropy, the coupling adds to the polaron's mass, to first order, as α = 7.12 would in a round band. By direction and band, the masses run from about 0.40 to 12 or more, so one mass stands for them only roughly. The polaron's mass counts as no value, since at so strong a coupling it rises steeply with any error in α, and the carrier may trap itself. The conductivity mass and the polaron's mass are unsure, since they depend on how the band is interpolated and averaged between the calculated directions.", "Each band within 0.12 eV of an edge is calculated out to 0.4 Å⁻¹ from it, and interpolated smoothly between the calculated directions. The conductivity mass is from the carriers' mean squared speed in those bands, by Boltzmann's weights. Their kT is set to two fifths of the phonons' energy, so that a parabolic band's current would be carried at that energy.", "For the coupling and the range of masses, a band is taken as a parabola in each direction, which understates α and the polaron's mass where it flattens further out. Where it doesn't reach the phonons' energy, the parabola is fitted where it comes nearest to that, and is rough. In the coupling, a split-off band counts by its Boltzmann factor at 300 K, or is left out if it's over 0.04 eV away and flat in some direction. A polaron's mass is the conductivity mass times the factor that Feynman's whole solution gives for the ellipsoid that best fits its band."]}, "run_times": {"this_property": ["r²SCAN DFPT Γ-point phonons, permittivity and Born charges with their ground state (16 atoms, 75 k-points, further k-points of its own for the field's response): 41 s on 16 vCPUs (AMD EPYC).", "r²SCAN single point with band energies, 2 runs (16 atoms, 50 k-points): 9 s (bands at 42 k-points) and 9 s (bands at 57 k-points) on 16 vCPUs (AMD EPYC).", "r²SCAN single point with band energies (16 atoms, 50 k-points, bands at 1 k-point): 8 s on 4 vCPUs (AMD EPYC).", "Together these used 16 vCPU-minutes."]}}